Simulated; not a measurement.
{"formula": "Y2IrGa6", "space_group": "C2/m", "property": "Mössbauer parameters", "of": {"nucleus": "193Ir"}, "method": {"name": "r²SCAN", "program": "dft", "known_error": "These runs use's own PAW data, which differ from the ground state's."}, "notes": ["Spin–orbit coupling is left out, which can move the gradients at and beside Ir. In our tests it moved some heavy elements' by next to nothing, and Bi's in Bi₂Se₃ by over half."], "structure": {"cell": {"a": 10.341, "b": 5.59, "c": 5.794, "beta": 99.06}, "sites": [["Y", "4i", 0.3543, 0, 0.1476], ["Ir", "2a", 0, 0, 0], ["Ga", "4i", 0.1587, 0, 0.7041], ["Ga", "8j", 0.1165, 0.2606, 0.3312]], "relaxed_in": "r²SCAN", "starting_structure": "a calculated one from the Alexandria database"}, "values": {"sites": {"Ir": {"isomer_shift_mm_per_s": -0.31, "quadrupole_splitting_mm_per_s": 1.25, "Vzz_1e21_V_per_m2": 8.13, "asymmetry": 0.01, "Vzz_axis": "at 55° to its shortest bond (to Ga)"}}}, "ground_state": {"method": "r²SCAN", "program": "dft", "energy_above_hull_meV_per_atom": 103, "magnetic_order": "none"}, "notes_on_the_results": {"notes": ["The parameters are for atoms at rest. Velocities are for the γ ray of 73 keV. The splitting has the sign of eQVzz, for the ground level's tabulated quadrupole moment Q of +751 mb (Stone, IAEA, INDC(NDS)-0833, 2021).", "By Löwdin's projections in the DFT code, Ir's d orbitals hold 8.07 electrons, and dxy + dx²−y² − (dxz + dyz)/2 − dz² is +0.03, with z along the axis of Vzz. These counts move charge from anions to cations, so they compare only between sites with like neighbours, and to about 0.03 electron. A positive imbalance makes Vzz more positive, but uneven p orbitals, which aren't counted, often outweigh it.", "The isomer shift is against Ir metal, from the density at the nucleus by a straight line that is fitted to the measured shifts of 7 sites. So few sites make the known error itself unsure, and five of them are complex ions, which we calculated in salts of our own choice."]}, "run_times": {"this_property": ["r²SCAN single point with electric field gradients (9 atoms, 2,475 k-points): 34 s on 16 vCPUs (Intel Xeon).", "r²SCAN single point with electric field gradients on a coarser k-mesh as a check (9 atoms, 1,200 k-points): 82 s on 4 vCPUs (Intel Xeon).", "r²SCAN single point (9 atoms, 560 k-points): 9 s on 16 vCPUs (AMD EPYC).", "Together these used 17 vCPU-minutes."]}}